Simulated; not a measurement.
{"formula": "Hf5ZnBi3", "space_group": "P6_3/mcm", "property": "Bader charges", "method": {"name": "r²SCAN, with Bader's analysis of the density", "program": "our DFT code", "known_error": "In our tests on over 100 crystals, our DFT code's and VASP's mean charges of an element differed by 0.01 e in the median, and by about 0.3 e at most, in perchlorates, where our DFT code's match a calculation with all the electrons."}, "notes": ["Sites are numbered by element in the order of the structure's list, and are given only where an element's atoms differ by 0.05 e or more.", "A Bader charge is not an oxidation state: in a salt it's usually smaller, and in an alloy it also counts how the atoms share the space.", "Our own script averages the atoms' charges, and gives any maximum of the density on a bond between two like atoms of a non-metal or metalloid to those atoms.", "Electrons between the atoms, as in an electride, count as an atom's unless the density has a maximum there.", "The values leave out spin–orbit coupling."], "structure": {"cell": {"a": 8.75, "c": 5.833}, "sites": [["Hf", "4d", "1/3", "2/3", 0], ["Hf", "6g", 0.2636, 0, 0.25], ["Zn", "2b", 0, 0, 0], ["Bi", "6g", 0.6132, 0, 0.25]], "relaxed_in": "r²SCAN", "starting_structure": "a calculated one from the Open Quantum Materials Database"}, "values": {"mean_charges_e": {"Hf": 1.07, "Zn": -1.23, "Bi": -1.38}, "charges_of_unlike_sites_e": {"Hf1": 0.81, "Hf2": 1.25}, "mean_basin_volumes_Å3": {"Hf": 17.2, "Zn": 19.5, "Bi": 29.3}}, "ground_state": {"method": "r²SCAN", "program": "our DFT code", "energy_above_hull_meV_per_atom": 13, "magnetic_order": "none"}, "run_times": {"this_property": ["Our DFT code, r²SCAN single point with Bader charges (18 atoms, 324 k-points): 49 s on 16 vCPUs (Intel Xeon)."]}}